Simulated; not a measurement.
{"formula": "Sr2Bi2O5", "space_group": "Ima2", "property": "large polarons", "method": {"name": "r²SCAN, by Fröhlich's model and Feynman's solution of it, from the band masses, the Born charges and the vibrations at Γ", "program": "dft", "known_error": "In our tests on six simple semiconductors and halides, the electrons' coupling lay within 20% of the value that follows from measurements in five (listed by Devreese, arXiv:cond-mat/0004497) and was half of it in CuCl (whose measured phonon we took from memory), and holes, edges of d or f bands and compounds of Pb, Bi or Po weren't tested."}, "notes": ["The values leave out spin–orbit coupling.", "The remaining notes are on the crystal's structure and ground state.", "With spin–orbit coupling a gap in r²SCAN is usually too narrow, so it needn't be nearer the real one than the gap without."], "caution": "Some of these results are doubtful; see the notes after them.", "values": {"electron_frohlich_coupling": null, "electron_polaron_binding_meV": null, "electron_polaron_mass_m_e": null, "hole_frohlich_coupling": null, "hole_polaron_binding_meV": null, "hole_polaron_mass_m_e": null, "mean_longitudinal_polar_phonon_meV": null}, "structure": {"cell": {"a": 15.73, "b": 6.331, "c": 6.457}, "sites": [["Sr", "8c", 0.1205, 0.0137, 0], ["Bi", "4a", 0, 0, 0.4674], ["Bi", "4b", 0.25, 0.5129, 0.0379], ["O", "4b", 0.25, 0.2064, 0.9247], ["O", "8c", 0.0456, 0.2093, 0.7039], ["O", "8c", 0.146, 0.6363, 0.8644]], "relaxed_in": "r²SCAN", "starting_structure": "a calculated one from the Alexandria database"}, "ground_state": {"method": "r²SCAN", "program": "dft", "energy_above_hull_meV_per_atom": 121, "magnetic_order": "none"}, "notes_on_the_results": {"notes": ["A vibration at Γ is imaginary, at 100i cm⁻¹, so the crystal would distort. That vibration's kinetic energy is 84% O and 16% Bi. The model can't be solved with that vibration. ε∞, which doesn't depend on the vibrations, is 4.85.", "The remaining notes are on the crystal's structure and ground state.", "The crystal lies 121 meV per atom above another structure of this formula, one from the Materials Project in space group Pnma.", "Without spin–orbit coupling, a wide gap in r²SCAN of an oxide of Bi is typically within about 10% of the measured edge of absorption."]}, "run_times": {"this_property": ["r²SCAN DFPT Γ-point phonons, permittivity and Born charges with their ground state (18 atoms, 72 k-points, further k-points of its own for the field's response): 3.2 min on 16 vCPUs (Intel Xeon).", "r²SCAN single point with band energies, 2 runs (18 atoms, 32 k-points): 24 s (bands at 56 k-points) and 38 s (bands at 105 k-points) on 16 vCPUs (Intel Xeon).", "r²SCAN single point with band energies, 3 runs (18 atoms, 32 k-points): from 24 s (bands at 15 k-points) to 40 s (bands at 19 k-points) on 4 vCPUs (Intel Xeon), summing to 92 s.", "Together these used 74 vCPU-minutes."]}}